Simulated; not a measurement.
{"subject": "A step of wet etching: the Si–N bond of Si(OH)₃–NHSi(NH₂)₃, attacked in water by HF, with 3 further water molecules", "context": "The cluster is a free molecule that stands for one site of silicon nitride, with no lattice to hold it. The etchant is met in dilute HF. Clusters and etchants are crossed systematically, so this needn't be a workable etch, and one step's rate isn't a film's etch rate.", "cluster_smiles": "N[Si](N)(N)[NH:2][Si:1](O)(O)O", "etchant_smiles": "[FH:3]", "numbered_atoms": "1 is the centre, 2 leaves it, and 3 or an atom like it attacks. Protons on N, O, S and halogens are free to move, so the names are of the starting forms.", "total_charge": 0, "method": {"search": "A learned potential (OrbMol-v2), with a correction for the solvent that we fitted to DFT, searched at random for the complexes, intermediates and saddles, with protons passing directly or by way of the other molecules. It kept only paths on which the named etchant breaks the named bond, though a water may bind the centre too, and which leave the cluster's other bonds whole. So an attack by another of the molecules, on another bond or on a capping group may be faster. Most of that search ran on a quicker network that we taught to copy the potential, which then refined the lowest. All structures are closed shells, so no path by way of radicals, or of the solid's own electrons and holes, was searched.", "structures_and_vibrations": "B3LYP-D4 in PySCF, in a C-PCM continuum of water with SMD's radii (but at least 2 Å for metals), then converged the lowest candidates, followed each saddle downhill to both its ends by relaxations in short steps, and gave the vibrations, by differences of its forces. Its basis is def2-SVP on H to F, and def2-TZVP on heavier atoms without the main groups' f functions, with diffuse functions on N, chalcogens and halogens. Every structure, vibration and energy here is from DFT or beyond. ", "energies": "Final energies are single points by PySCF, in the def2-TZVPD basis with density fitting, in SMD's continuum of water at 25 °C, with SMD18's radii for Br and I and at least 2 Å for each metal. Elements past Kr have def2's scalar-relativistic core potentials, and there is no other relativity, no spin–orbit coupling and no counterpoise correction. The second continuum is C-PCM, with 1.2 times the van der Waals radii (1.32 Å for H, and at least 2.4 Å for metals) and no surface tensions. The values in a vacuum are on the same structures. There most ions with two or more negative charges don't bind their last electrons, which only the basis holds in. CCSD(T) is a composite estimate of its basis limit in a vacuum, with ωB97M-V's solvation energy added: Hartree–Fock in quadruple zeta, MP2's correlation extrapolated from triple and quadruple zeta (both by PySCF), and Psi4's DLPNO-CCSD(T) less its local MP2 in triple zeta, with its normal cut-offs, but for a tight one on pairs and looser ones on triples. The bases are jun-cc-pV(n+d)Z for H, B to F and Al to Cl, cc-pwCVnZ for the d block, and aug-cc-pwCVnZ less its highest diffuse shell for the heavier p block, with core potentials from Cu on. The d block's outer cores and the heavier p block's d shells are correlated, and other cores are frozen. On 14 small reactions of ours, the local approximation was 0.014 eV (0.6% of their mean size) from canonical CCSD(T) on average, and at most 0.04 eV (3%), and bound every complex a little too weakly.", "charges_and_bond_orders": "Charges, Wiberg's bond orders (both in intrinsic atomic orbitals) and frontier levels are ωB97M-V's in SMD. Atoms are numbered by their lines in that point's own structure, and angles are in degrees.", "free_energies": "A free energy adds to each method's energy the zero-point and thermal terms of a rigid rotor and harmonic oscillator, with Grimme's free-rotor entropy for soft modes, at 1 mol/L. Each state is the lowest arrangement that was found for it, with no symmetry number or entropy of conformers, so values are for one bond. Changes of conformer and of hydrogen bonds, the moves of protons away from an intermediate's centre or within the reactants' and products' complexes, and a metal's uptake of water are all taken to be fast.", "barriers_and_rates": "The barrier is the largest rise in free energy along the path, from the separate reactants, their complex, or any intermediate that is reached before that rise's top. B3LYP-D4, with estimated thermal terms, judges which minima off the path are so reached. But where such a minimum seemed deep enough to raise the barrier, and its way in lay within about 30 kJ/mol of that top, ωB97M-V at 25 °C settles it for all methods. Every method's barrier is along the path that is lowest by ωB97M-V, which needn't be its own lowest. Rates are Eyring's, with no tunnelling or recrossing. The continuum is that of pure water at 25 °C at every temperature, which is a rough stand-in for a hot or concentrated bath, and its own entropy is counted in the energy. Bringing molecules together costs a gas's entropy here, so a barrier from the separate reactants probably grows too fast with temperature, by roughly 15 kJ/mol in 100 K, and these rates give no reliable activation energy."}, "known_errors": "These calculations missed their check against measurements, in every method. On 31 measured rates of molecules in water, ωB97M-V's barriers are 13 kJ/mol (17%) off on average, which is over a hundredfold in rate. It orders 49 of 53 clearly different pairs of molecules' rates rightly, but its differences are about as far off as the measured ones are large. Against 19 etch rates of Si, Ge and their compounds, each taken as one site's barrier, it's 27 kJ/mol (30%) off, and orders only 16 of 21 clear pairs rightly, so it doesn't predict selectivities. Its 22 activation energies are 30 kJ/mol (51%) too low on average. No molecule tested an oxidation, fluoride's attack on Si, or any bond of Si or Ge but Si–O, and nothing tested HfO₂, ZrO₂, a low-k film or any III–V compound but AlN. For Si–N bonds, ωB97M-V's barriers are 38 kJ/mol (40%) too low on average against six etch rates of silicon nitride, and they wrongly make it faster than silica in dilute HF. In our own tests, three new searches in place of the one, with an earlier and less thorough way of following them up, moved 102 barriers by 4 kJ/mol (6%) on average, 13 of them by over 10, and by at most 26. Converging and vibrating the structures again in a triple-zeta basis on every atom moved 21 smaller cases' barriers by 1.2 kJ/mol (1.4%) on average, and by at most 4. The forces leave out the grid's response. Adding it, on a finer grid, moved 34 structures' free energies by 0.3 kJ/mol on average (0.4% of a typical barrier), and by at most 3.", "separate_reactants": {"about": "The zero of every level is the cluster alone at 1 mol/L, and the etchant together with its waters at 1 mol/L, each in the continuum.", "cluster": {"centre": "Si6", "centre's_charge": 1.9, "centre's_neighbours": [{"atoms": "Si6–N5", "group": "NH(Si), which leaves", "length_ang": 1.709, "bond_order": 0.78, "charge": -1.22, "hydrogen_bonds_accepted": 0}, {"atoms": "Si6–O7", "group": "OH", "length_ang": 1.647, "bond_order": 0.73, "charge": -0.92, "hydrogen_bonds_accepted": 0, "angle_from_the_leaving_atom": 115}, {"atoms": "Si6–O8", "group": "OH", "length_ang": 1.648, "bond_order": 0.73, "charge": -0.92, "hydrogen_bonds_accepted": 0, "angle_from_the_leaving_atom": 113}, {"atoms": "Si6–O9", "group": "OH", "length_ang": 1.64, "bond_order": 0.75, "charge": -0.95, "hydrogen_bonds_accepted": 0, "angle_from_the_leaving_atom": 107}], "highest_filled_eV": -9.417, "lowest_empty_eV": 0.609}, "etchant_with_its_waters": {"molecules": "HF + 3 H₂O", "highest_filled_eV": -11.694}}, "mechanism": "associative: the centre takes a new group, and the bond breaks afterwards", "lowest_path_found": [{"point": "the reactants' complex", "molecules": "Si₂H₁₁N₄O₃⁺ + F⁻ + 3 H₂O", "free_energy_at_25_C_kJ_per_mol": {"ωB97M-V": -14.8, "PBE0-D3(BJ)": -18.8, "r²SCAN-D4": -20.8, "LC-ωPBE-D3(BJ)": -17.4, "ωB97M-V in C-PCM": -12.7}, "energy_without_thermal_terms_by_ωB97M-V_kJ_per_mol": -83.0, "centre": "Si6", "centre's_charge": 1.89, "centre's_neighbours": [{"atoms": "Si6–N5", "group": "NH(Si), which leaves", "length_ang": 1.725, "bond_order": 0.72, "charge": -1.22, "hydrogen_bonds_accepted": 0}, {"atoms": "Si6–O7", "group": "OH", "length_ang": 1.638, "bond_order": 0.75, "charge": -0.96, "hydrogen_bonds_accepted": 0, "angle_from_the_leaving_atom": 107}, {"atoms": "Si6–O8", "group": "OH", "length_ang": 1.64, "bond_order": 0.76, "charge": -0.93, "hydrogen_bonds_accepted": 0, "angle_from_the_leaving_atom": 110}, {"atoms": "Si6–O9", "group": "OH", "length_ang": 1.636, "bond_order": 0.76, "charge": -0.93, "hydrogen_bonds_accepted": 0, "angle_from_the_leaving_atom": 113}]}, {"point": "saddle 1", "what": "Between the two ends of its descents, Si6–F10 forms.", "unstable_mode_per_cm": "182i", "that_mode_mostly_changes": ["Si6–F10"], "free_energy_at_25_C_kJ_per_mol": {"ωB97M-V": 30.3, "PBE0-D3(BJ)": 38.1, "r²SCAN-D4": 27.6, "LC-ωPBE-D3(BJ)": 35.4, "ωB97M-V in C-PCM": 30.5}, "energy_without_thermal_terms_by_ωB97M-V_kJ_per_mol": -32.2, "centre": "Si6", "centre's_charge": 1.88, "centre's_neighbours": [{"atoms": "Si6–N5", "group": "NH₂(Si), which leaves", "length_ang": 1.87, "bond_order": 0.52, "charge": -0.95, "hydrogen_bonds_accepted": 0}, {"atoms": "Si6–O7", "group": "OH", "length_ang": 1.63, "bond_order": 0.79, "charge": -0.92, "hydrogen_bonds_accepted": 0, "angle_from_the_leaving_atom": 95}, {"atoms": "Si6–O8", "group": "OH", "length_ang": 1.629, "bond_order": 0.77, "charge": -0.92, "hydrogen_bonds_accepted": 0, "angle_from_the_leaving_atom": 96}, {"atoms": "Si6–O9", "group": "OH", "length_ang": 1.627, "bond_order": 0.78, "charge": -0.91, "hydrogen_bonds_accepted": 0, "angle_from_the_leaving_atom": 96}, {"atoms": "Si6–F10", "group": "F", "length_ang": 2.336, "bond_order": 0.19, "charge": -0.64, "hydrogen_bonds_accepted": 3, "angle_from_the_leaving_atom": 180}]}, {"point": "intermediate 1", "what": "an adduct", "molecules": "Si₂H₁₁N₄O₃F + 3 H₂O", "free_energy_at_25_C_kJ_per_mol": {"ωB97M-V": -14.6, "PBE0-D3(BJ)": -10.7, "r²SCAN-D4": -14.8, "LC-ωPBE-D3(BJ)": -12.6, "ωB97M-V in C-PCM": -10.4}, "energy_without_thermal_terms_by_ωB97M-V_kJ_per_mol": -87.9, "centre": "Si6", "centre's_charge": 1.9, "centre's_neighbours": [{"atoms": "Si6–N5", "group": "NH₂(Si), which leaves", "length_ang": 2.013, "bond_order": 0.4, "charge": -0.95, "hydrogen_bonds_accepted": 0}, {"atoms": "Si6–O7", "group": "OH", "length_ang": 1.653, "bond_order": 0.75, "charge": -0.94, "hydrogen_bonds_accepted": 0, "angle_from_the_leaving_atom": 92}, {"atoms": "Si6–O8", "group": "OH", "length_ang": 1.681, "bond_order": 0.68, "charge": -0.9, "hydrogen_bonds_accepted": 1, "angle_from_the_leaving_atom": 86}, {"atoms": "Si6–O9", "group": "OH", "length_ang": 1.67, "bond_order": 0.69, "charge": -0.91, "hydrogen_bonds_accepted": 0, "angle_from_the_leaving_atom": 86}, {"atoms": "Si6–F10", "group": "F", "length_ang": 1.709, "bond_order": 0.51, "charge": -0.65, "hydrogen_bonds_accepted": 0, "angle_from_the_leaving_atom": 176}]}, {"point": "saddle 2", "what": "Between the two ends of its descents, Si6–N5 breaks.", "unstable_mode_per_cm": "136i", "that_mode_mostly_changes": ["N5–Si6"], "free_energy_at_25_C_kJ_per_mol": {"ωB97M-V": -10.0, "PBE0-D3(BJ)": -5.7, "r²SCAN-D4": -12.5, "LC-ωPBE-D3(BJ)": -3.6, "ωB97M-V in C-PCM": -8.7}, "energy_without_thermal_terms_by_ωB97M-V_kJ_per_mol": -77.9, "centre": "Si6", "centre's_charge": 1.93, "centre's_neighbours": [{"atoms": "Si6–N5", "group": "NH₂(Si), which leaves", "length_ang": 2.405, "bond_order": 0.22, "charge": -0.98, "hydrogen_bonds_accepted": 0}, {"atoms": "Si6–O7", "group": "OH", "length_ang": 1.636, "bond_order": 0.77, "charge": -0.93, "hydrogen_bonds_accepted": 0, "angle_from_the_leaving_atom": 85}, {"atoms": "Si6–O8", "group": "OH", "length_ang": 1.636, "bond_order": 0.77, "charge": -0.93, "hydrogen_bonds_accepted": 0, "angle_from_the_leaving_atom": 86}, {"atoms": "Si6–O9", "group": "OH", "length_ang": 1.657, "bond_order": 0.71, "charge": -0.9, "hydrogen_bonds_accepted": 0, "angle_from_the_leaving_atom": 81}, {"atoms": "Si6–F10", "group": "F", "length_ang": 1.665, "bond_order": 0.54, "charge": -0.63, "hydrogen_bonds_accepted": 0, "angle_from_the_leaving_atom": 178}]}, {"point": "the products' complex", "molecules": "SiH₉N₄⁺ + SiH₂O₃F⁻ + 3 H₂O", "free_energy_at_25_C_kJ_per_mol": {"ωB97M-V": -32.5, "PBE0-D3(BJ)": -36.1, "r²SCAN-D4": -42.4, "LC-ωPBE-D3(BJ)": -33.0, "ωB97M-V in C-PCM": -29.8}, "energy_without_thermal_terms_by_ωB97M-V_kJ_per_mol": -89.1, "centre": "Si6", "centre's_charge": 1.93, "centre's_neighbours": [{"atoms": "Si6–N5", "group": "NH₃(Si), which leaves", "length_ang": 3.741, "bond_order": 0, "charge": -0.81, "hydrogen_bonds_accepted": 0}, {"atoms": "Si6–O7", "group": "OH", "length_ang": 1.653, "bond_order": 0.71, "charge": -0.92, "hydrogen_bonds_accepted": 0}, {"atoms": "Si6–O8", "group": "OH", "length_ang": 1.634, "bond_order": 0.75, "charge": -0.95, "hydrogen_bonds_accepted": 0}, {"atoms": "Si6–O9", "group": "O", "length_ang": 1.582, "bond_order": 0.94, "charge": -1.05, "hydrogen_bonds_accepted": 3}, {"atoms": "Si6–F10", "group": "F", "length_ang": 1.627, "bond_order": 0.59, "charge": -0.6, "hydrogen_bonds_accepted": 0}], "imaginary_modes_counted_as_real_per_cm": ["80i"]}], "barrier": {"at_25_C_kJ_per_mol": {"ωB97M-V": 45.1, "PBE0-D3(BJ)": 56.9, "r²SCAN-D4": 48.4, "LC-ωPBE-D3(BJ)": 52.9, "ωB97M-V in C-PCM": 43.2}, "range_over_the_methods_kJ_per_mol": 13.7, "that_range_as_percent_of_ωB97M-V's_barrier": 30, "by_ωB97M-V_it_runs": "from the reactants' complex to saddle 1", "its_parts_by_ωB97M-V_kJ_per_mol": {"energy_in_a_vacuum": -12.0, "the_continuum": 62.9, "zero_point_energy": -3.7, "thermal_enthalpy": 0.5, "minus_T_times_entropy": -2.7}, "the_same_rise_by_the_structures'_B3LYP-D4_kJ_per_mol": 63.5}, "rates": [{"celsius": 25, "barrier_by_ωB97M-V_kJ_per_mol": 45.1, "log10_of_the_rate_per_second_with_1_mol_per_L_of_etchant": {"ωB97M-V": 4.9, "PBE0-D3(BJ)": 2.8, "r²SCAN-D4": 4.3, "LC-ωPBE-D3(BJ)": 3.5, "ωB97M-V in C-PCM": 5.2}, "log10_of_the_dilute_rate_constant_from_the_separate_reactants_by_ωB97M-V_L_per_mol_s": 7.5}, {"celsius": 80, "barrier_by_ωB97M-V_kJ_per_mol": 44.8, "log10_of_the_rate_per_second_with_1_mol_per_L_of_etchant": {"ωB97M-V": 6.2, "PBE0-D3(BJ)": 4.5, "r²SCAN-D4": 5.7, "LC-ωPBE-D3(BJ)": 5.1, "ωB97M-V in C-PCM": 6.5}}], "net_reaction": {"about": "That bond's reaction with the neutral reagent, between separate molecules in the continuum with no explicit water, each at 1 mol/L but for water, which is pure. Against eight measured equilibria, ωB97M-V's net reactions are 28 kJ/mol (109%) too favourable for the four in which HF replaces a borate's OH, and 6 (47%) off on average for the rest. Against the NBS tables (Wagman et al., J. Phys. Chem. Ref. Data 11, Suppl. 2, 1982), ωB97M-V in SMD hydrates a lone HF 14 kJ/mol (43%) too weakly, and a water 4 kJ/mol (16%) too strongly, which by itself makes the side with HF too high.", "smiles": "F + N[Si](N)(N)N[Si](O)(O)O >> N[Si](N)(N)N + O[Si](O)(O)F", "free_energy_at_25_C_kJ_per_mol": {"ωB97M-V": -66.8, "PBE0-D3(BJ)": -58.0, "r²SCAN-D4": -67.9, "LC-ωPBE-D3(BJ)": -59.3, "CCSD(T)": -67.8, "ωB97M-V in C-PCM": -70.7}, "energy_without_thermal_terms_by_ωB97M-V_kJ_per_mol": -49.2}, "other_saddles_or_held_points": {"about": "These are the structures' own B3LYP-D4 energies, with no thermal terms, above the reactants' complex. None is on the paths above.", "list": [{"between": ["the reactants' complex", "an adduct"], "is_a_saddle": true, "energy_kJ_per_mol": 52.4, "changing_bonds_ang": ["Si–F 2.24"]}, {"between": ["intermediate 1", "an adduct"], "is_a_saddle": true, "energy_kJ_per_mol": 74.1, "changing_bonds_ang": ["N–H 1.22", "O–H 1.31"]}, {"between": ["the products' complex", "an adduct"], "is_a_saddle": true, "energy_kJ_per_mol": 92.6, "changing_bonds_ang": ["N–Si 1.96", "N–H 1.22", "O–H 1.31"]}]}, "starts_in_the_search": 9511, "series": ["Si(OH)₃ bound to N, in which what changes is the group that leaves", "Si(OH)₃–NHSi(NH₂)₃ with each etchant"], "structures_ang": {"the separate cluster": ["N 1.763 0.544 -0.023", "Si 0.599 -0.499 -0.801", "N 1.104 -2.065 -0.318", "N 0.440 -0.569 -2.503", "N -0.921 0.136 -0.244", "Si -1.335 0.807 1.272", "O -2.406 -0.082 2.153", "O -2.198 2.204 1.144", "O 0.063 1.005 2.107", "H 2.720 0.196 0.034", "H 1.791 1.512 -0.347", "H 1.429 -2.224 0.634", "H 0.610 -2.883 -0.667", "H 1.165 -1.007 -3.067", "H -0.014 0.184 -3.014", "H -1.711 -0.051 -0.864", "H -2.151 -0.990 2.373", "H -1.815 2.913 0.607", "H 0.865 0.871 1.525"], "the reactants' complex": ["N -1.069 -2.720 -0.076", "Si -0.080 -1.359 -0.232", "N 1.570 -1.810 -0.270", "N -0.602 -0.646 -1.838", "N -0.272 -0.084 0.885", "Si 0.815 1.167 1.364", "O 1.939 1.315 0.181", "O -0.025 2.548 1.642", "O 1.585 0.842 2.770", "F 0.748 1.650 -2.055", "O -1.183 2.884 -0.858", "O -3.011 0.843 -1.306", "O 2.430 -1.777 2.515", "H -0.973 -3.352 0.717", "H -2.016 -2.736 -0.449", "H 1.824 -2.627 -0.824", "H 2.259 -1.069 -0.412", "H -1.579 -0.284 -1.775", "H -0.021 0.213 -2.053", "H -1.194 -0.041 1.322", "H 1.566 1.479 -0.739", "H -0.525 2.848 0.845", "H 1.931 -0.084 2.821", "H -0.544 -1.291 -2.634", "H -1.367 3.756 -1.238", "H -0.436 2.494 -1.402", "H -2.441 1.621 -1.095", "H -3.389 0.574 -0.455", "H 1.927 -2.400 3.061", "H 2.135 -1.953 1.590"], "saddle 1": ["N -0.624 2.654 1.469", "Si -1.311 1.273 2.183", "N -0.504 0.171 3.198", "N -2.711 1.756 2.999", "N -1.631 0.229 0.693", "Si -0.281 -0.353 -0.463", "O -1.242 -1.340 -1.333", "O 0.075 1.122 -1.056", "O 0.670 -0.998 0.690", "F 1.393 -1.084 -1.920", "O 2.150 1.214 -2.847", "O -0.025 -2.629 -3.442", "O 2.970 -2.198 -0.191", "H -0.040 2.570 0.639", "H -0.381 3.465 2.032", "H 0.234 -0.413 2.807", "H -0.330 0.407 4.172", "H -3.205 1.148 3.647", "H -3.278 2.542 2.692", "H -2.323 0.722 0.113", "H -0.882 -1.855 -2.093", "H 0.798 1.245 -1.716", "H 1.526 -1.435 0.463", "H -2.130 -0.610 1.017", "H 1.868 1.354 -3.764", "H 2.019 0.248 -2.676", "H 0.153 -3.567 -3.277", "H 0.709 -2.139 -2.992", "H 2.565 -1.822 -1.012", "H 3.769 -1.673 -0.033"], "intermediate 1": ["N 0.539 2.444 -0.303", "Si 1.094 0.841 -0.030", "N 2.299 0.961 1.163", "N 1.756 -0.157 -1.273", "N -0.368 -0.076 0.504", "Si -2.051 -0.176 -0.595", "O -2.146 -1.817 -0.415", "O -2.723 0.825 0.577", "O -1.148 0.468 -1.844", "F -3.490 -0.153 -1.516", "O 2.325 -2.713 -0.248", "O -1.375 3.001 1.791", "O -0.121 -3.179 0.819", "H -1.962 2.280 1.482", "H 1.255 3.168 -0.370", "H 2.884 0.165 1.403", "H 2.205 1.604 1.945", "H 2.659 0.145 -1.641", "H 1.127 -0.343 -2.055", "H -0.071 -1.040 0.708", "H -1.434 -2.304 0.056", "H -3.645 1.059 0.393", "H -0.659 0.290 1.417", "H 2.547 -3.290 -0.994", "H 2.153 -1.817 -0.652", "H -0.026 -3.238 1.781", "H 0.799 -3.081 0.459", "H -0.632 2.940 1.145", "H -0.146 2.568 -1.048", "H -1.646 0.626 -2.658"], "saddle 2": ["N 0.295 2.447 0.202", "Si 1.039 0.885 0.140", "N 2.387 0.995 1.183", "N 1.648 0.228 -1.341", "N -0.259 -0.225 0.572", "Si -2.315 -0.192 -0.675", "O -2.222 -1.824 -0.607", "O -2.937 0.627 0.598", "O -1.346 0.621 -1.746", "F -3.714 -0.165 -1.577", "O 2.311 -2.466 -0.971", "O -1.572 2.292 2.280", "O -0.065 -3.354 -0.002", "H -0.818 2.447 1.646", "H 0.923 3.250 0.208", "H 3.049 0.225 1.249", "H 2.315 1.486 2.072", "H 2.481 0.679 -1.722", "H 0.946 0.151 -2.078", "H 0.051 -1.198 0.510", "H -1.412 -2.311 -0.327", "H -2.392 1.137 1.244", "H -0.569 -0.099 1.538", "H 2.542 -2.832 -1.838", "H 2.117 -1.499 -1.137", "H 0.094 -3.630 0.913", "H 0.823 -3.086 -0.358", "H -1.164 1.904 3.069", "H -0.441 2.607 -0.487", "H -1.795 0.898 -2.559"], "the products' complex": ["N 2.626 -0.523 0.323", "Si 1.489 -0.967 -0.901", "N 1.670 -2.316 -1.912", "N 1.232 0.406 -1.844", "N 0.048 -1.424 0.123", "Si 0.182 2.076 1.434", "O 0.316 3.099 0.143", "O 1.704 1.640 1.836", "O -0.847 0.897 1.205", "F -0.274 3.006 2.689", "O -2.476 0.920 -0.892", "O -2.498 -0.025 3.093", "O -2.251 -1.715 -1.570", "H 3.528 -0.184 -0.019", "H 2.806 -1.219 1.050", "H 1.531 -3.262 -1.562", "H 2.345 -2.303 -2.674", "H 1.270 1.350 -1.467", "H 0.711 0.364 -2.716", "H -0.300 -0.567 0.649", "H -0.487 3.267 -0.372", "H 2.078 0.875 1.316", "H -0.753 -1.729 -0.472", "H -2.368 0.526 3.878", "H -1.886 0.951 -0.083", "H -3.351 1.193 -0.579", "H -2.408 -0.750 -1.399", "H -1.867 0.347 2.415", "H -1.999 -1.767 -2.504", "H 0.230 -2.166 0.809"]}, "run_times": ["search by a learned potential (OrbMol-v2) plus a model of solvation (30 atoms): 1,013 s on 32 vCPUs (AMD EPYC).", "convergence of saddles, with the descents to their ends, by B3LYP-D4 in C-PCM water, in PySCF, 5 runs (30 atoms): 483 to 896 s each on 16 vCPUs (AMD EPYC, Intel Xeon).", "relaxation of the lowest candidates by B3LYP-D4 in C-PCM water, in PySCF, 4 runs (30 atoms): 342 to 684 s each on 16 vCPUs (AMD EPYC, Intel Xeon).", "vibrations by B3LYP-D4 in C-PCM water, in PySCF, 5 runs (30 atoms): 611 to 1,278 s each on 32 vCPUs (AMD EPYC, Intel Xeon).", "def2-TZVPD single points in PySCF, in four functionals in SMD water, and in ωB97M-V also in C-PCM and a vacuum, 8 runs (30 atoms): 450 to 807 s each on 8 vCPUs (AMD EPYC, Intel Xeon).", "search by a learned potential (OrbMol-v2) plus a model of solvation, 3 runs (11 to 19 atoms): 160 to 238 s each on 16 vCPUs (AMD EPYC, Intel Xeon).", "relaxation of the lowest candidates by B3LYP-D4 in C-PCM water, in PySCF (19 atoms): 229 s on 8 vCPUs (Intel Xeon).", "vibrations by B3LYP-D4 in C-PCM water, in PySCF (19 atoms): 311 s on 16 vCPUs (AMD EPYC).", "relaxation of the lowest candidates by B3LYP-D4 in C-PCM water, in PySCF, 4 runs (2 to 13 atoms): 12 to 117 s each on 4 vCPUs (AMD EPYC).", "vibrations by B3LYP-D4 in C-PCM water, in PySCF, 4 runs (2 to 13 atoms): 7 to 189 s each on 4 vCPUs (AMD EPYC).", "search by a learned potential (OrbMol-v2) plus a model of solvation, 2 runs (2 to 8 atoms): 11 to 142 s each on 4 vCPUs (AMD EPYC).", "def2-TZVPD single points in PySCF, in four functionals in SMD water, and in ωB97M-V also in C-PCM and a vacuum, 5 runs (2 to 19 atoms): 11 to 401 s each on 4 vCPUs (AMD EPYC)."]}